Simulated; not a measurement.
{"formula": "Ca6Sb2AsP", "space_group": "P2_1/c", "property": "point defect", "of": {"defect": "O on P's site"}, "method": {"name": "r²SCAN+rVV10 supercell at one k-point, searched from several starting structures in PBEsol, corrected for its size, and set against HSE06's band edges", "program": "VASP 6.6.1, with our DFT code for the band edges and the permittivity, and pydefect 0.10.1 for the correction"}, "notes": ["Charges from +1 to −1 were calculated, in a supercell of 60 atoms whose images lie 10.8 Å apart. There, at one mean-value k-point, away from Γ, VASP relaxed twelve defect structures with PBEsol, and then, with r²SCAN+rVV10, the best at each charge that the defect held. A relaxation stops, often at its first step in the second functional, once it is predicted to gain under 4 meV more in the first or 8 meV in the second, and that gain is counted. One that runs out of steps may have up to 50 meV left. The size correction (after Kumagai and Oba) uses a static permittivity of 16 to 28 by axis.", "O₂ is taken as no richer than at 1000 K and 1 bar, and all else is at 0 K.", "Only the nearest neighbours are listed, so longer bonds may be left out.", "The remaining notes are on the crystal's structure and ground state.", "The gap in r²SCAN+rVV10 is typically 20 to 30% too narrow, by our tests."], "caution": "Some of these results are doubtful; see the notes after them.", "values": {"host_band_gap_eV": 1.69, "stable_charges": [1, 0], "further_charges_may_be_stable": true, "transition_levels": [{"charges": "+1/0", "above_valence_band_eV": null, "below_conduction_band_eV": null}], "formation_energy_with_fermi_level_at_valence_band_top_eV": {"+1": 0.67, "0": null, "-1": 4.41}, "formation_energy_with_fermi_level_in_mid_gap_eV": 1.52, "growth_for_these_energies": {"favours_the_defect": "most", "chemical_potentials_from_elements_at_0_K_eV": {"O": -5.91, "P": -1.66}, "in_equilibrium_with": ["the phases into which the crystal would decompose, in its place", "solid Ca₃As₂ from our own calculations", "solid Ca₁₆Sb₁₁ from Alexandria", "solid Ca₅Sb₂As (structure by analogy)", "solid Ca₃SbP from Alexandria", "solid Ca₄Sb₂O from the Materials Project"]}}, "structure": {"cell": {"a": 7.446, "b": 7.862, "c": 12.933, "beta": 125.13}, "sites": [["Ca", "4e", 0.1357, 0.1926, 0.4413], ["Ca", "4e", 0.251, 0.6976, 0.4402], ["Ca", "4e", 0.3712, 0.0525, 0.2526], ["Sb", "4e", 0.2296, 0.0696, 0.7498], ["As", "2a", 0, 0, 0], ["P", "2d", 0.5, 0, 0.5]], "relaxed_in": "r²SCAN+rVV10", "starting_structure": "a calculated one from the Alexandria database"}, "ground_state": {"method": "r²SCAN+rVV10", "program": "our DFT code", "energy_above_hull_meV_per_atom": 13, "magnetic_order": "none"}, "notes_on_the_results": {"notes": ["Aligned by the mean electrostatic potential, HSE06's valence-band top lies 0.17 eV below r²SCAN+rVV10's, and its conduction-band bottom 0.10 eV above r²SCAN+rVV10's, whose gap is 1.43 eV with the supercell's settings. These values leave out spin–orbit coupling, which narrows the ground state's gap by 0.07 eV. Unless it is said below, a deep level stays put while those edges move, so its depth changes by that edge's shift.", "The level (+1/0) isn't settled: at a charge of 0, the search for a trapped electron found only one that has at most a quarter of its orbital on any one atom, and whose depth this method can't give. It isn't known whether the defect can turn negative.", "At a charge of +1, it has 5 Ca at 2.38 to 2.88 Å, where P had 6 Ca at 2.79 to 2.84 Å (of which 1 Ca is now 3.13 Å away), and lies 0.3 Å off the site.", "At a charge of −1 it or the atoms near it can rearrange, but the best such structure that was found misses being stable by 0.38 eV where it comes nearest: it has 4 Ca at 2.28 to 2.49 Å, where P had 6 Ca at 2.79 to 2.84 Å (of which 2 Ca are now 3.19 to 3.51 Å away), and lies 0.7 Å off the site.", "These energies put the crystal 13 meV per atom above its competing phases of other formulas, which is within the functional's error, so it is taken as level with them, which narrows the chemical potentials' range or fixes them.", "At a charge of −1 the extra electrons spread widely from each of the search's usual starting structures that settled in PBEsol, whose conduction band lies too low. So four distorted starting structures were relaxed again at a k-point where that band lies 0.10 eV higher. None gave a settled structure with those electrons localised in the gap. A DX centre isn't ruled out.", "These further numbers aren't settled. A state at a charge of 0 isn't counted, since a carrier might trap itself more deeply. If it is counted, then by r²SCAN+rVV10's own states, at +1, 0 and −1, (+1/0) lies 0.19 eV below the conduction-band bottom. At a charge of 0 the search for a trapped electron found one that is bound by 0.17 eV, but only 15% of it lies on its leading atom. The distortion that traps the electron costs 0.53 eV, so that its light would peak at 0.99 eV.", "These numbers aren't settled, and are only for information. With the Fermi level at the valence-band top, the formation energy came out at 2.34 eV or less at a charge of 0. A bound isn't a run's energy, but that of the next charge with a weakly bound carrier added."], "on_the_method": {"known_error": "Twenty donors' levels were 0.15 eV from measured ones on average, but the seven deeper than 0.1 eV were 0.4 off and the worst 1.4; formation energies were 0.5 eV off for Schottky and Frenkel pairs, nearly all in halides, and a like calculation of neutral oxygen vacancies was 0.8 eV off."}}, "run_times": {"this_property": ["Our DFT code, r²SCAN single point (20 atoms, 18 k-points): 20 s on 4 vCPUs (AMD EPYC).", "Our DFT code, r²SCAN single point (20 atoms, 72 k-points): 15 s on 16 vCPUs (AMD EPYC).", "Our DFT code, r²SCAN single point with band energies (20 atoms, 18 k-points, bands at 53 k-points): 15 s on 16 vCPUs (AMD EPYC).", "Our DFT code, r²SCAN single point with band energies (20 atoms, 18 k-points, bands at 5 k-points): 20 s on 4 vCPUs (AMD EPYC).", "Our DFT code, HSE06 single point (20 atoms, 24 k-points): 3.8 min on 32 vCPUs (AMD EPYC).", "Our DFT code, r²SCAN single point with band energies (20 atoms, 36 k-points, bands at 4 k-points): 11 s on 16 vCPUs (AMD EPYC).", "Our DFT code, r²SCAN DFPT Γ-point phonons, permittivity and Born charges with their ground state (20 atoms, 36 k-points, further k-points of its own for the field's response): 3.1 min on 16 vCPUs (Intel Xeon).", "pydefect, finite-size charge corrections, 21 runs: 2 to 6 s each on 4 vCPUs (AMD EPYC), summing to 68 s.", "Its runs, timed or not, include those on the perfect crystal, and any on an element, but not those behind its hull of competing phases."]}}